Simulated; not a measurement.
{"formula": "Ni3Pt2", "space_group": "R-3m", "property": "optical response and colour of a metal", "method": {"name": "r²SCAN", "program": "dft", "known_error": "In our tests on 21 metals, its reflectance near 633 nm missed the measured one by 4 percentage points in the median, but by 19 to 28 in copper, TiN and AuAl₂, and in an earlier test by 38 in VN."}, "notes": ["The spectrum is that of independent particles, without local fields or spin–orbit coupling. The free electrons' damping isn't calculated, but taken as 0.1 eV. The transitions between bands are smeared by 0.1 eV, and their lifetimes, which would smooth peaks and dips, are left out.", "A reflectance is a flat surface's at normal incidence, and the colour is that of its mirror reflection in daylight. They and ε are means over polarisations. The film is free-standing and has that mean ε, and the sunlight is AM1.5G. The sphere is far smaller than the wavelength, and a value for a range is a mean over photon energy.", "These are the figures of the magnetic order that is given, and can change much with that order. The plasma energy and colour can be far off if the moments are false. Its magnetic order, with its orbitals, has less symmetry than the structure, and so adds to any difference between polarisations. Domains, or warmth, would average that part out.", "The lowest plasmon is taken as the first energy at which ε₁ rises through zero with an ε₂ under 2, or under 5 if that zero is sharp.", "The remaining notes are on the crystal's structure and ground state.", "r²SCAN can give a metal moments that are too large, or that the real one lacks, and can choose the wrong order."], "caution": "The crystal's structure or ground state is in some doubt; see the notes after the results.", "structure": {"cell": {"a": 2.67, "c": 31.325}, "sites": [["Ni", "3a", 0, 0, 0], ["Ni", "6c", 0, 0, 0.1967], ["Pt", "6c", 0, 0, 0.4012]], "relaxed_in": "r²SCAN", "starting_structure": "a calculated one from the Alexandria database"}, "values": {"unscreened_plasma_energy_of_free_electrons_eV": 6.61, "least_unscreened_plasma_energy_over_polarisations_eV": 4.72, "polarisation_of_plasmon_and_onset": "across c", "lowest_plasmon_eV": null, "interband_onset_eV": null, "reflectance_percent": {"450 nm": 68, "550 nm": 72, "633 nm": 74, "650 nm": 74}, "permittivity_at_633_nm": {"ε1": -19, "ε2": 23}, "interband_ε2": {"0.5 eV": 88, "0.75 eV": 77, "1 eV": 48, "1.25 eV": 36, "1.5 eV": 31, "2 eV": 21, "3 eV": 9.8, "5 eV": 5.2}, "plasmonic_quality_−ε1/ε2_at_633_nm": 0.86, "colour_CIELAB": {"L*": 88, "a*": 0, "b*": 3, "C*": 3}, "sunlight_absorbed_by_an_opaque_piece_percent": 25, "daylight_through_a_10_nm_film_percent": 20, "width_of_hyperbolic_range_eV": 0.0, "absorption_of_a_small_sphere_in_water_um2_per_um3": {"400 to 700 nm": 14, "700 to 1350 nm": 2.8}, "mean_interband_ε2_from_800_to_2500_nm": 53}, "ground_state": {"method": "r²SCAN", "program": "dft", "energy_above_hull_meV_per_atom": 64, "magnetic_order": "ferromagnetic"}, "notes_on_the_results": {"notes": ["The DFT code chose how many empty bands to sum for the spectrum, and its ε₁ includes the higher ones' part at each photon energy. The spectrum's run starts from the saved density of an earlier SCF, which was checked to have the ground state's energy and moments. That SCF may have taken several tries, with other starts or solvers. Those count in the run's time, but not in its input, iterations or warnings.", "The free electrons' plasma energy is 6.61 eV (7.4 across c and 4.7 along c). The plasmon is given for light polarised across c, where the crystal conducts best. That polarisation's ε₁ first rises through zero at 6.63 eV, but with an ε₂ of 4.1 that is too damped to count as a plasmon. With such a loss a zero counts only if its width is under a fifth of its energy, and this one's width is more than that energy. That polarisation has no plasmon up to 24 eV.", "For light polarised across c, the ε₂ of the transitions between bands is already over 1 at 0.3 eV, the lowest energy that is looked at, so no onset is given.", "The absorption of a small sphere of it in water has no strong, clear peak between 0.5 and 5 eV, but rises to 97 μm² per μm³ by 5 eV. The sphere's plasmon needs ε₁ near −3.5 and a small ε₂.", "From 6.63 eV to 7.26 eV, ε₁ is negative for one polarisation and positive for another, and that is the widest of several such stretches. But to count as hyperbolic it has to be larger in size than ε₂ in both, and no such range is 0.05 eV wide. Within that stretch it comes nearest at 6.81 eV, where ε is 0.12 + 4.2i across c and −0.12 + 3.8i along c.", "The remaining notes are on the crystal's structure and ground state.", "Another structure of this formula, one from Alexandria in space group P-1, lies 26 meV per atom below the crystal."]}, "run_times": {"this_property": ["r²SCAN single point with independent-particle optics (5 atoms, 1,600 k-points, k·p interpolation between the k-points, spin-polarised): 31 min on 16 vCPUs (Intel Xeon)."]}}